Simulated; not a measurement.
{"title": "A matched pair for the selective deposition of Mo: MoO₂Cl₂, with butanal as the inhibitor, on Co(0001) and on HfO₂", "precursor": "MoO₂Cl₂ [dichlorodioxomolybdenum]", "inhibitor": "butanal", "co-reactant": "H₂ [hydrogen]", "series": ["Selective deposition: MoO₂Cl₂ [dichlorodioxomolybdenum], after butanal, on two surfaces. The first is each member in turn, and the second is amorphous HfO₂ with 6.7 OH per nm²", "Selective deposition: MoO₂Cl₂ [dichlorodioxomolybdenum], after each inhibitor, on two surfaces. The first is bare Co(0001), and the second is amorphous HfO₂ with 6.7 OH per nm²"], "method": "Plane-wave PAW DFT, on periodic slabs. Learned potentials quenched any glass and proposed the poses and paths, and r²SCAN+rVV10 refined the lowest, so it gives the structures, bond lengths and charges. The other functionals' energies are single points on those structures, with hybrids only where the slab has a gap. A lower pose or path may exist, and only a few sorts of first reaction were searched. On a layer those were up to three sorts at what is left of the surface, and one attack on the inhibitor.", "known_errors": "Such calculations failed our test of whether they predict a measured selectivity. A kinetic rule, which we fixed beforehand, turned their energies into a call of growth on one surface, on the other, or with no selectivity. It was right for 22 of 50 published cases (44%), where always saying “no selectivity” is right for 25. Of the 25 selective cases it got 6 and had 3 backwards, and it called 9 of the other 25 selective. Where all the functionals agreed it was right for 19 of 38. On 24 further cases it got 11, as does that same guess. This tests the slabs, the energies and that rule together, and says nothing of any one energy's accuracy. The simpler comparisons of rates that are given here weren't tested themselves, and neither they nor the methods' agreement should be read as a forecast of whether or where a film grows. Each surface is one small, ideal patch, which is taken to stay as it is. A rate is that of the most reactive site that was found, however scarce, so a face with few such sites can seem as reactive as one with many. Steps, grain boundaries, dirt, later reactions, the precursor's decomposition in the gas and the growth of nuclei are left out, so a ratio of first steps' rates isn't a film's selectivity. This method's transition states missed our check against measurements: r²SCAN+rVV10 put 18 of 19, mostly of small molecules on silicon and metals, lower against the gas than experiments do, and was off by 0.38 eV on average (76% of their mean size, or 3.7 decades in a rate at 250 °C), and rev-vdW-DF2 by 0.30 eV (59%). A second check judged r²SCAN+rVV10's mean errors by pass marks that we fixed beforehand. Its measurements are mostly of small molecules, and its desorptions mostly of weakly bound ones, near 200 K. The 55 free-energy barriers to desorption from metals were 22% off, mostly too high, which passes, but is no better than guessing one value for all (rev-vdW-DF2 was 30% off, mostly too low, and misses). Without Au and Ag r²SCAN+rVV10's error is 32%, which would miss. The 31 on bare oxides and graphite were 18% off, which passes (rev-vdW-DF2 was 29% off, and misses). The 20 prefactors of desorption were 1.5 decades off, mostly too high, which only just passes, but is no better than guessing one value for all. The 16 free-energy barriers to a first reaction on metals were 26% off, mostly too low, which misses (rev-vdW-DF2 was 26% off, mostly too low, and misses). The 14 free-energy barriers to a layer's decomposition on metals were 51% off, mostly too high, which misses, and is no better than guessing one value for all (rev-vdW-DF2 was 50% off, and misses). The worst was four times too high, in a perfect layer that left its fragments no free site, and 3 more layers gave no value. The 10 chances that a precursor reacts at a collision were 4.2 decades off, too high in 8, which misses, and is no better than guessing one value for all (rev-vdW-DF2 was 4.0 decades off, too high in 8, and misses). About half of those references are our estimates from the dose that saturates a face, whereas the calculation is for its best site. The 12 chances that H₂ or CH₄ reacts at a collision with a metal were 1.6 decades off, too high in 12, which passes (rev-vdW-DF2 was 1.0 decades off, too high in 10, and passes). The 43 full layers' densities were 27% off, which misses. On metals the outcome was right for 42 of 43 molecules that react on heating, and 18 of 27 that leave whole, which misses. Another 5 of its slowest cases hadn't ended. No rate was checked for a precursor of Mo, Ru or Hf, on a native oxide, or for any precursor on a layer.", "definitions": "Energies are electronic ones, in eV, with no zero-point term. A binding energy, a top and a reaction energy count from the surface and the molecule apart, and are negative where they lie lower. A reaction's top is its highest saddle, or what stands in for one, and its products may lie higher still. Its barrier is that top above the whole molecule's bound state, as it's given. No barrier was searched between that state and the gas or a path's start, so the desorption barrier is taken as the binding's size. A reaction's values are those of the site where its path was followed, and its product may lie lower at another. A table of the fastest reaction's rates takes each method's own fastest at each temperature. But on a layer each reaction's way in from the gas was followed too, and gives the top where it's the harder step. A layer's loss counts from the intact layer, with any co-reactant apart. It's that of one of the better-held molecules, so a weaker one may go sooner, and the last ones later. A method that has no value for it is given r²SCAN+rVV10's in the fates. Those and the uptakes are a freshly dosed layer's, before any co-reactant. A star marks what is bound to the surface, and ·H a molecule or ligand that has taken up a hydrogen.", "rates": {"about": "Rates are by transition-state theory, from each named method's energies on r²SCAN+rVV10's structures, with a value for each temperature. The spread is the range of the methods' logarithms. rev-vdW-DF2 and optB88-vdW are close kin, so their agreement shows little. Gases are ideal, with their translation, rigid rotation, symmetry number and spin. Calculated vibrations are r²SCAN+rVV10's harmonic ones, of the whole molecule and of the surface's light atoms that it engages. A small imaginary one counts as real, and any under 50 cm⁻¹ is raised to that. Vibrations from the clean face are r²SCAN+rVV10's harmonic ones for the same sort of state without the inhibitor, so they leave out any entropy that crowding takes. Estimated vibrations come from a rule of ours, which turns a gas's rigid motions into soft vibrations and is fitted to calculated ones, so their prefactors are only typical ones. On 919 calculated states, most of them outside that fit, it misses the free energy's thermal part by 12% on average (about 13-fold in a rate at 280 °C), and by far more with bulky ligands, so it's shifted to match a like calculated state where there is one. Every site is taken to cover 0.2 nm², to match the calculated one, to ignore its neighbours and to trap each molecule that strikes it while it's empty. Desorption follows from that by detailed balance. “At once” marks a constant over kT/h, about 10¹³ s⁻¹, where this theory fails and no spread is given. A reaction's rate is how fast an unreacted site is converted for good, if that were its only reaction. A product can fall back until its by-product leaves, or until a further step uses it up, which is assumed to take a second. Only the time that a site spends unreacted is counted, so a rate can exceed that step's. A reaction with no barrier, whose product lies below the bound molecule, is taken straight from the gas, with no wait as that molecule, so its rate is an upper limit. A layer's group that leaves as a molecule counts as lost only once it's in the gas. An H atom that splits off an arriving molecule on a metal is assumed not to return. The rate includes the wait for a molecule, so it can't exceed the collisions, and methods that all reach that limit may still differ on the barrier. Tunnelling, other conformers and a weakly bound molecule's free gliding are left out, so the spread isn't the whole error. These are single steps on an ideal face, and not rates of growth.", "celsius": [250, 400, 550], "pressures_Pa": {"precursor": 10, "inhibitor": 100, "co-reactant": 100}}, "surfaces": {"Co(0001)": {"is": "bare Co(0001)", "work_function_eV": {"r²SCAN+rVV10": 5.11}}, "HfO₂": {"is": "amorphous HfO₂ with 6.7 OH per nm²", "note": "This is one patch of 1.2 nm² of one glass, whose sites differ from each other and from other patches'.", "slab's_band_edges_from_the_vacuum_eV": {"r²SCAN+rVV10": {"highest_filled": -5.69, "lowest_empty": -1.4}, "HSE06-D3(BJ)": {"highest_filled": -6.39, "lowest_empty": -1.07}}}}, "precursor_on_the_clean_surfaces": {"Co(0001)": {"cell": "0.84 nm², 64 atoms before the gas, 3×3 k-points and 540 eV", "whole_molecule": {"held_by": "4 bonds between its Mo and the face's Co, 4 bonds between its O and the face's Co and 2 bonds between its Cl and the face's Co", "shortest_distances_Å": {"its Mo to the face's Co": 2.36, "its O to the face's Co": 1.97, "its Cl to the face's Co": 2.37}, "its_most_stretched_bond": "Mo–Cl, by 18%", "bader_charge_of_the_bound_molecule_e": -1.24, "binding_energy_eV": {"r²SCAN+rVV10": -2.76, "rev-vdW-DF2": -2.22, "optB88-vdW": -2.23, "spread": "0.54 eV (20%)"}, "vibrations": "calculated", "desorption": {"log10_prefactor_per_second_at_400_C": 17.3, "log10_rate_constant_per_second": {"r²SCAN+rVV10": [-8.1, -2.4, 1.2], "rev-vdW-DF2": [-2.9, 1.6, 4.5], "optB88-vdW": [-3.0, 1.6, 4.4], "spread": [5.2, 4.0, 3.3]}}}, "fastest_reaction_by_r²SCAN+rVV10_at_400_C": {"equation": "MoO₂Cl₂ → MoO₂Cl* + Cl*", "doubts": ["Some of these results are doubtful; see the notes after them."], "sort": "scission of its Mo–Cl bond", "bader_charge_of_the_gas's_atoms_at_its_end_e": -1.26, "vibrations": "calculated", "notes_on_the_results": {"doubts": ["No barrier was found on the path to its product, so its rate is an upper limit.", "Its reaction energy is that of a lower form of the product, to which no way was calculated."]}}, "other_reactions": [{"equation": "MoO₂Cl₂ → MoOCl₂* + O*", "doubts": ["Some of these results are doubtful; see the notes after them."], "notes_on_the_results": {"doubts": ["At 400 °C its product mostly falls back.", "Its reaction energy is that of a lower form of the product, to which no way was calculated."]}}]}, "HfO₂": {"cell": "1.19 nm², 105 atoms before the gas, 1×1 k-points and 540 eV", "doubts": ["Some of these results are doubtful; see the notes after them."], "whole_molecule": {"held_by": "2 bonds between its Mo and the face's O, 1 bond between its O and the face's Hf, 1 hydrogen bond between its Cl and the face's H and 1 hydrogen bond between its O and the face's H", "shortest_distances_Å": {"its Mo to the face's O": 2.07, "its O to the face's Hf": 2.21, "its Cl to the face's H": 2.14}, "its_most_stretched_bond": "Mo–Cl, by 9%", "bader_charge_of_the_bound_molecule_e": -0.22, "binding_energy_eV": {"r²SCAN+rVV10": -1.92, "rev-vdW-DF2": -1.5, "optB88-vdW": -1.7, "HSE06-D3(BJ)": -1.88, "ωB97M-V": -1.86, "spread": "0.42 eV (22%)"}, "vibrations": "calculated", "desorption": {"log10_prefactor_per_second_at_400_C": 18.1, "log10_rate_constant_per_second": {"r²SCAN+rVV10": [0.8, 4.7, 7.1], "rev-vdW-DF2": [4.8, 7.8, 9.7], "optB88-vdW": [3.0, 6.4, 8.5], "HSE06-D3(BJ)": [1.3, 5.0, 7.4], "ωB97M-V": [1.4, 5.1, 7.5], "spread": [4.0, 3.1, 2.6]}}}, "fastest_reaction_by_r²SCAN+rVV10_at_400_C": {"equation": "O–H* + MoO₂Cl₂ → O–MoO₂Cl* + HCl", "doubts": ["Some of these results are doubtful; see the notes after them."], "sort": "exchange of its Cl with the face's O–H", "lengths_at_its_top_Å": {"O–H, parting": 1.37, "H–Cl, forming": 1.44, "Mo–O, forming": 1.89}, "reaction_energy_with_the_by_product_in_the_gas_eV": {"r²SCAN+rVV10": -1.02, "rev-vdW-DF2": -0.77, "optB88-vdW": -0.89, "HSE06-D3(BJ)": -1.1, "ωB97M-V": -1.01, "spread": "0.33 eV (32%)"}, "the_same_with_the_product_settled_to_a_lower_form_which_the_rates_do_not_use_eV": {"r²SCAN+rVV10": -1.22, "rev-vdW-DF2": -0.93, "optB88-vdW": -1.05, "HSE06-D3(BJ)": -1.31, "ωB97M-V": -1.21, "spread": "0.38 eV (31%)"}, "desorption_barrier_of_the_by_product_eV": {"r²SCAN+rVV10": 0.36, "rev-vdW-DF2": 0.33, "optB88-vdW": 0.36, "HSE06-D3(BJ)": 0.38, "ωB97M-V": 0.28, "spread": "0.10 eV (28%)"}, "vibrations": "calculated", "log10_prefactor_per_second_at_400_C": 12.4, "notes_on_the_results": {"doubts": ["An approximate top stands in for its transition state, so its rate is rough.", "Its top is a saddle that a separate search of ours found, and wasn't converged again here."]}}, "other_reactions": [{"equation": "MoO₂Cl₂ → MoO₂Cl* + Cl*", "doubts": ["Some of these results are doubtful; see the notes after them."], "r²SCAN+rVV10": {"reaction_energy_eV": -1.87}, "notes_on_the_results": {"doubts": ["At 400 °C its product mostly falls back.", "One of its bonds parts where no saddle was located, so its saddle is that of another stage.", "Its saddle is very loose, or another motion's."]}}, {"equation": "O–H* + MoO₂Cl₂ → O–MoOCl₂(OH)*", "doubts": ["Some of these results are doubtful; see the notes after them."], "r²SCAN+rVV10": {"reaction_energy_eV": -1.96}, "notes_on_the_results": {"doubts": ["At 400 °C its product mostly falls back.", "Its reaction energy is that of a lower form of the product, to which no way was calculated."]}}], "notes_on_the_results": {"doubts": ["D3's coefficients for Mo switch near these structures, by a step of about 0.09 eV for each such atom, so HSE06-D3(BJ)'s values are less sure."]}}}, "inhibitor_on_the_clean_surfaces": {"Co(0001)": {"cell": "0.84 nm², 64 atoms before the gas, 3×3 k-points and 540 eV", "whole_molecule": {"held_by": "1 bond between its C and the face's Co and 3 bonds between its O and the face's Co", "shortest_distances_Å": {"its C to the face's Co": 1.99, "its O to the face's Co": 2.01}, "its_most_stretched_bond": "C–O, by 14%", "bader_charge_of_the_bound_molecule_e": -0.57, "binding_energy_eV": {"r²SCAN+rVV10": -1.34, "rev-vdW-DF2": -1.03, "optB88-vdW": -1.06, "spread": "0.31 eV (23%)"}, "vibrations": "calculated", "desorption": {"log10_prefactor_per_second_at_400_C": 17.7, "log10_rate_constant_per_second": {"r²SCAN+rVV10": [5.9, 8.6, 10.2], "rev-vdW-DF2": [8.9, 10.9, 12.1], "optB88-vdW": [8.6, 10.7, 12.0], "spread": [3.0, 2.3, 1.9]}}}, "fastest_reaction_by_r²SCAN+rVV10_at_400_C": {"equation": "butanal → C₄H₇O* + H*, by C–H scission", "doubts": ["Some of these results are doubtful; see the notes after them."], "sort": "scission of one of its C–H bonds", "lengths_at_its_top_Å": {"C–H, parting": 1.49}, "bader_charge_of_the_gas's_atoms_at_its_end_e": -0.95, "vibrations": "calculated", "log10_prefactor_per_second_at_400_C": 13.0, "notes_on_the_results": {"doubts": ["By r²SCAN+rVV10 at 400 °C its H could return within a second, so its rate holds only if that H is carried off."]}}}, "HfO₂": {"cell": "1.19 nm², 105 atoms before the gas, 1×1 k-points and 540 eV", "whole_molecule": {"held_by": "1 bond between its O and the face's Hf", "shortest_distances_Å": {"its O to the face's Hf": 2.38}, "bader_charge_of_the_bound_molecule_e": 0.0, "binding_energy_eV": {"r²SCAN+rVV10": -1.22, "rev-vdW-DF2": -1.01, "optB88-vdW": -1.24, "HSE06-D3(BJ)": -1.23, "ωB97M-V": -1.28, "spread": "0.27 eV (22%)"}, "vibrations": "calculated", "desorption": {"log10_prefactor_per_second_at_400_C": 17.5, "log10_rate_constant_per_second": {"r²SCAN+rVV10": [7.1, 9.4, 10.9], "rev-vdW-DF2": [9.1, 11.0, 12.2], "optB88-vdW": [7.0, 9.3, 10.8], "HSE06-D3(BJ)": [7.0, 9.4, 10.9], "ωB97M-V": [6.5, 9.0, 10.5], "spread": [2.6, 2.0, 1.7]}}}, "fastest_reaction_by_r²SCAN+rVV10_at_400_C": {"equation": "butanal → C₄H₇O* + H*, as an enolate", "doubts": ["Some of these results are doubtful; see the notes after them."], "sort": "loss of a proton from the carbon next to its C=O", "lengths_at_its_top_Å": {"C–H, parting": 1.37, "H–O, forming": 1.28, "O–Hf, forming": 2.19}, "bader_charge_of_the_gas's_atoms_at_its_end_e": -0.1, "reaction_energy_eV": {"r²SCAN+rVV10": -0.99, "rev-vdW-DF2": -0.76, "optB88-vdW": -0.91, "HSE06-D3(BJ)": -1.02, "ωB97M-V": -0.86, "spread": "0.26 eV (26%)"}, "vibrations": "calculated", "log10_prefactor_per_second_at_400_C": 12.6, "notes_on_the_results": {"doubts": ["By r²SCAN+rVV10 at 400 °C its product mostly falls back, so its rate rests on the assumed further step, and would be higher if that is quicker.", "Its reaction energy is that of a lower form of the product, to which no way was calculated."]}}, "other_reactions": [{"equation": "butanal → butanal*, bound by its C and its O", "r²SCAN+rVV10": {"reaction_energy_eV": -0.92}, "notes_on_the_results": {"doubts": ["At 400 °C its product mostly falls back."]}}, {"equation": "O–H* + butanal → O–(butanal·H)*", "r²SCAN+rVV10": {"reaction_energy_eV": -0.75}, "notes_on_the_results": {"doubts": ["At 400 °C its product mostly falls back.", "A neighbouring proton served, and at the path's end its group hasn't got the reacting group's own in return."]}}]}}, "inhibitor_layers": {"Co(0001)": {"form": "a layer of C₄H₇O from butanal, held by C–Co and O–Co bonds (butanal → C₄H₇O* + ½ H₂)", "molecules_in_the_cell": 9, "molecules_per_nm2": 6.1, "height_Å": 6.1, "bonds_to_the_face": {"C–Co": {"for_each_molecule": 1.8, "mean_Å": 2.03}, "O–Co": {"for_each_molecule": 1.7, "mean_Å": 2.11}}, "share_of_the_face_hidden_from_above": 1.0, "widest_opening_from_above_Å": 0.0, "widest_opening_with_one_missing_Å": 2.5, "energy_of_adding_the_first_eV": {"r²SCAN+rVV10": -1.0, "rev-vdW-DF2": -0.88, "optB88-vdW": -0.9, "spread": "0.12 eV (12%)"}, "loss_by_heat": {"equation": "C₄H₇O* → C₃H₇* + CO*", "doubts": ["Some of these results are doubtful; see the notes after them."], "vibrations": "calculated and estimated", "log10_rate_of_crossing_its_top_per_molecule_per_second": {"r²SCAN+rVV10": [2.5, 4.9, 6.5], "rev-vdW-DF2": [5.9, 7.6, 8.6], "optB88-vdW": [5.4, 7.1, 8.3], "spread": [3.4, 2.7, 2.1]}, "notes_on_the_results": {"doubts": ["By r²SCAN+rVV10 at 400 °C its product mostly falls back, so its rate of crossing is an upper limit on its decomposing by this path.", "In C₄H₇O* → C₃H₇* + CO* nothing was followed to the gas. Its products lie where the path ended, which may be far above their lowest places. So the molecule may decompose nearly as fast as it crosses that top."]}}, "loss_by_H₂": {"equation": "C₄H₇O* + H₂ → butanal + H*", "doubts": ["Some of these results are doubtful; see the notes after them."], "reaction_energy_with_the_by_product_in_the_gas_eV": {"r²SCAN+rVV10": 0.49, "rev-vdW-DF2": 0.03, "optB88-vdW": 0.24, "spread": "0.46 eV (94%)"}, "the_same_with_the_product_settled_to_a_lower_form_which_the_rates_do_not_use_eV": {"r²SCAN+rVV10": 0.29, "rev-vdW-DF2": -0.01, "optB88-vdW": 0.2, "spread": "0.30 eV (103%)"}, "vibrations": "calculated", "log10_rate_per_molecule_per_second": {"r²SCAN+rVV10": [-1.3, -0.3, 0.4], "rev-vdW-DF2": [2.4, 2.6, 2.7], "optB88-vdW": [1.3, 1.7, 2.0], "spread": [3.7, 2.9, 2.3]}, "notes_on_the_results": {"doubts": ["Bonds changed as its surface was relaxed, so that may differ from its description.", "Its saddle is that of one stage of the reaction, and wasn't joined to the reactants and the product, so a higher one may lie on the way.", "This is of H₂'s binding. No bound state of the whole molecule was found.", "The layer is crowded, in that its weakest molecule gains 0.4 eV less than a lone one in r²SCAN+rVV10. Any one molecule's loss can relieve that, so a fast loss may only thin the layer."]}}}, "HfO₂": {"no_layer": "No layer was built, since by r²SCAN+rVV10 the whole molecule leaves within a second even at 100 °C, and no reaction that was found would leave a lasting product within an hour at 1 kPa and up to 400 °C."}}, "precursor_on_a_layer_with_one_molecule_missing": {"Co(0001)": {"note": "These take the layer as given, though r²SCAN+rVV10 doesn't show it to stay at 250 or 400 or 550 °C.", "cell": "1.47 nm², with 208 atoms in the slab and its layer, 2×2 k-points and a cutoff of 540 eV", "not_searched": ["The products of scission of its Mo–Cl bond didn't keep their bonds as DFT relaxed them.", "The products of scission of its Mo–O bond didn't keep their bonds as DFT relaxed them."], "whole_molecule": {"held_by": "no bond or hydrogen bond, going by distances", "shortest_distances_Å": {"its Mo to an inhibitor's H": 3.08}, "height_of_its_Mo_above_the_undisturbed_layer's_highest_heavy_atom_Å": 1.7, "bader_charge_of_the_bound_molecule_e": -0.32, "binding_energy_eV": {"r²SCAN+rVV10": -0.57, "rev-vdW-DF2": -0.47, "optB88-vdW": -0.66, "spread": "0.19 eV (33%)"}, "vibrations": "estimated", "desorption": {"log10_rate_constant_per_second": {"r²SCAN+rVV10": [12.3, "at once", "at once"], "rev-vdW-DF2": ["at once", "at once", "at once"], "optB88-vdW": [11.4, 12.5, "at once"]}}}, "notes_on_the_results": {"doubts": ["The whole precursor binds more strongly once it has entered between the inhibitors, which is listed as a reaction.", "The search met a form of the layer that lies 0.16 eV below the one that it was given, and its energies count from that.", "The search took the layer to a still lower form. Relaxed alone in r²SCAN+rVV10, it lies 0.23 eV lower for the bound precursor, and that energy counts from it. No barrier to the layer's change was calculated."]}}}, "comparison": {"about": "These are calculated steps on ideal slabs, and no forecast of whether or where a film grows, even where the methods agree. A rule that we built on such steps called 22 of 50 published cases of selective deposition rightly (44%), where always saying “no selectivity” gets 25. What follows comes from the same states as the rates above. The precursor's uptake is how often an empty site gains it for at least a second. Where the bound molecule stays that long, every collision is assumed to count, less any that a calculated saddle before that state turns back. Otherwise it's the collisions times the chance of its likeliest reaction that leaves its central atom there. It has a range where a product can fall back or carry that atom off, or where the whole molecule, if it ignored its neighbours, would fill most sites but leaves within a second, as the further step that uses that state up takes a second or no time. Where r²SCAN+rVV10 has a by-product leave within that second, its calculated exit is the further step, and gives no range. By our own criterion the inhibitor stays where a lone molecule takes the layer's form within 100 s at 100 Pa, and then can't return to the gas within a second. A form that loses an H to a metal, or an acidic one to a bare metallic nitride's N or a metal's adsorbed O (whose hop to the metal is assumed), stays instead unless it's over 0.2 eV uphill in free energy, with that H adsorbed or gone as H₂ at 0.1 Pa, and always where we lack the H's energy. The layer is then taken to be complete, unless heat removes one of its molecules, or takes one over the top of a scission on a metal (other than a β hydrogen's), within a second, which may only thin it, and the precursor then has no rate. Nor has it where a form that wouldn't last crosses such a top, or loses one of two fragments other than H, sooner than it returns to the gas. Otherwise, where no form stays the surface is taken to be clean, though a few molecules may still break there, and where only another form does, whose layer wasn't calculated, the precursor has no rate. A layer is full by our own cut-off on what a further molecule gains, and a missing molecule's site is as it was before the inhibitor came. Further bonds, cross-links and reactions of a molecule's leftover ligands are left out, and only a few sorts of loss were searched. A form that has given off a by-product is assumed not to return, though on a hydroxylated oxide it might, by taking a neighbouring OH's proton.", "the_inhibitor's_fate": {"Co(0001)": {"r²SCAN+rVV10": ["thins or decomposes", "thins or decomposes", "thins or decomposes"], "rev-vdW-DF2": ["thins or decomposes", "thins or decomposes", "thins or decomposes"], "optB88-vdW": ["thins or decomposes", "thins or decomposes", "thins or decomposes"]}, "HfO₂": {"r²SCAN+rVV10": ["doesn't stay", "doesn't stay", "doesn't stay"], "rev-vdW-DF2": ["doesn't stay", "doesn't stay", "doesn't stay"], "optB88-vdW": ["doesn't stay", "doesn't stay", "doesn't stay"], "HSE06-D3(BJ)": ["doesn't stay", "doesn't stay", "doesn't stay"], "ωB97M-V": ["doesn't stay", "doesn't stay", "doesn't stay"]}}, "log10_of_the_precursor's_uptake_on_Co(0001)_over_that_on_HfO₂": {"without the inhibitor": {"r²SCAN+rVV10": [0.0, 0.0, 0.0], "rev-vdW-DF2": [0.0, 0.0, "-1.4 to 0.1"], "optB88-vdW": [0.0, 0.0, "-1.5 to 0.0"], "spread": [0.0, 0.0, 1.5]}}, "at_400_C": {"the inhibitor": "By r²SCAN+rVV10, on Co(0001) the inhibitor thins or decomposes, and on HfO₂ it doesn't stay. On Co(0001) the layer's form lasts only if the H that it loses is carried off. On Co(0001) heat breaks up a better-held molecule of the layer in very roughly 10^-5 s (C₄H₇O* → C₃H₇* + CO*, +0.6 eV), though its fragments may rejoin. What that leaves can differ from the calculated gap. On Co(0001) H₂ removes a better-held molecule of the layer in very roughly 10^0 s (C₄H₇O* + H₂ → butanal + H*, +0.5 eV), which may only thin it, as it's crowded. What that leaves can differ from the calculated gap. On HfO₂ the inhibitor might stay by a reaction that was only partly calculated.", "without the inhibitor": "By r²SCAN+rVV10, on Co(0001) the precursor binds by 2.8 eV and stays, and is assumed to be taken up at every collision, which is an upper limit, as any barrier on its way in is left out. On HfO₂ the precursor is taken up by reacting (O–H* + MoO₂Cl₂ → O–MoO₂Cl* + HCl), at very roughly 10^4 s⁻¹. On HfO₂ the top is approximate, so the rate is rough. Its calculated uptake is within tenfold on the two by all 3 methods. It's over 1 s⁻¹ on both by all 3 methods."}}}